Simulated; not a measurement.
{"formula": "FeRhSn4", "space_group": "I422", "property": "magnetocrystalline anisotropy and orbital moments", "method": {"name": "r²SCAN with spin–orbit coupling, in the projected form, by second variation, summed by tetrahedra", "program": "dft", "known_error": "On 20 ferromagnetic metals in our tests, given their measured structures and orders, it had the measured easy direction for 16 and the anisotropy constant within a factor of two for 10, but another order can reverse its sign. r²SCAN has no unique form for spins that can tilt. On 60 random magnets with small cells, in the DFT code but with smearing, older PAW data and coarser k-meshes, the spin–orbit part in its multicollinear form, which we trust less, differed from the projected form's by a median of 21%, and had the other sign for 6. In the projected form, second variation came within 10% of self-consistent runs for 56 of the 58 of those that had both."}, "notes": ["The anisotropy is for 0 K, and includes the dipolar energy. We haven't tested the orbital moments against measurements.", "The remaining notes are on the crystal's structure and ground state.", "r²SCAN puts the magnetic metals Cr, Fe and Co too low in energy beside many of their compounds, so one that has been made can seem unstable, most of all where that element is among its competing phases. r²SCAN puts grey tin, the reference for Sn, about 0.1 eV per atom too far below white tin, the metal (against the real difference in Mehl et al., arXiv:2010.07168). So a metal's formation energy can be about 0.1 eV too high for each Sn atom, as our fit to measured intermetallics also finds, with a wide scatter. That changes its energy above the hull only where elemental Sn is a competing phase.", "r²SCAN can give a metal moments that are too large, or that the real one lacks, and can choose the wrong order."], "caution": "Some of these results are doubtful; see the notes after them.", "values": {"anisotropy_constant_MJ_per_m3": 0.18, "anisotropy_energy_meV_per_magnetic_atom": 0.13, "easy_axis": "c", "hard_axis": "[110]", "direction_is_clear_of_the_k_point_error": true, "orbital_moments_μB": {"spins along c": {"Fe": 0.075, "Rh": 0.011}, "spins along [1 −1 0]": {"Fe": 0.065, "Rh": 0.008}}}, "structure": {"cell": {"a": 6.582, "c": 5.457}, "sites": [["Fe", "2a", 0, 0, 0], ["Rh", "2b", 0, 0, 0.5], ["Sn", "8j", 0.1607, 0.6607, 0.25]], "relaxed_in": "r²SCAN", "starting_structure": "a calculated one from the Open Quantum Materials Database"}, "ground_state": {"method": "r²SCAN", "program": "dft", "energy_above_hull_meV_per_atom": 129, "magnetic_order": "antiferromagnetic", "kind_of_order_is_decided_in_this_method": false}, "notes_on_the_results": {"notes": ["In the calculated order, spins are opposed in half of the Fe–Fe pairs at 5.39 Å and in none at 5.46 Å. The real crystal's pattern can be another.", "Spin–orbit coupling is added to the collinear state by second variation. In r²SCAN the spin moments within atomic spheres are Fe ±2.66, Rh ±0.11 μB.", "The easiest direction is c. Spins along [1 −1 0] cost 0.130 meV per magnetic atom more, and along [110], the hardest, 0.246. The barrier between the first two is K = 0.177 MJ/m³, to within about 0.023 from the k-points and how they are summed. The order has less symmetry than the crystal, and this is for the domain whose spins are reversed by the shortest step along [1 −1 1] and kept by that along [111].", "In meV per magnetic atom, the energy along [1 −1 0] less that along c is made of +0.125 from spin–orbit coupling in second variation with smearing, −0.018 from removing the smearing and +0.024 from the dipolar fields between the atoms (without a sample's shape). Half the change in each element's spin–orbit energy is Fe −0.054, Rh +0.330, Sn −0.155. That splits what two elements cause together equally between them, and would add up to the first part if second order were exact.", "Orbital moments are means over a site's atoms, projected on orthogonalised (Löwdin) atomic orbitals, in second variation, and positive where parallel to the atom's spin.", "The elements' parts nearly cancel, so second variation may be far off a self-consistent result.", "The dipolar part is summed over the spin density of the run without spin–orbit coupling. It leaves out each atom's field on itself, taking an atom to be all the points that lie nearest to it. With touching spheres as the atoms, it would be +0.025 meV per magnetic atom, in place of +0.024.", "In its projected form, r²SCAN sees the spin density only along the direction that is being tested, so a tilt of the spins away from that direction has no exchange field.", "The finest k-mesh has 1,440 points. The directions' energies are summed on it by tetrahedra, which have no smearing but converge more slowly with the k-mesh. The density, the spin and orbital moments and the elements' shares have a Gaussian smearing of 0.1 eV. The PAW data and the cutoff, of 561 eV, are the defaults of the DFT code.", "The remaining notes are on the crystal's structure and ground state.", "The magnetic order is undecided, since the lowest states are too close to rank with confidence."]}, "run_times": {"this_property": ["r²SCAN single point (12 atoms, 180 k-points, spin-polarised): 43 s on 8 vCPUs (Intel Xeon).", "NumPy and SciPy, dipolar sum over the spin density: 8 s on 8 vCPUs (Intel Xeon).", "r²SCAN single point with force-theorem magnetic anisotropy, continued from the converged state (12 atoms, 180 k-points, 1,440-point k-mesh for the non-self-consistent bands, spin-polarised): 11 min on 8 vCPUs (Intel Xeon).", "Together these used 97 vCPU-minutes."]}}